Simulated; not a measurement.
{"formula": "YScSi4CN6", "space_group": "P6_3mc", "property": "refractive index and optical absorption", "method": {"name": "r²SCAN by independent particles, moved to HSE06's gap, without excitons, local fields, phonons or spin–orbit coupling", "program": "dft", "known_error": "In our tests on 54 crystals with direct gaps over 1.2 eV, it missed the refractive index measured below the gap by 3% on average, while Abbe numbers were about a quarter too high, and absorption near the edge was often only half the measured."}, "notes": ["The onsets share the error of HSE06's gap. In our tests on 150 semiconductors to which it gave 1 to 4 eV, HSE06 missed the measured gap by 0.3 eV on average, and was up to about 1 eV too narrow in ionic ones.", "The remaining notes are on the crystal's structure and ground state.", "The gap in r²SCAN is typically 20 to 30% too narrow, by our tests."], "values": {"refractive_index_at_long_wavelengths": 2.3, "electronic_permittivity": 5.29, "refractive_index_at_589_nm": 2.38, "refractive_index_at_589_nm_by_polarisation": {"across c": 2.4, "along c": 2.35}, "birefringence_at_long_wavelengths": 0.038, "birefringence_at_589_nm": 0.055, "abbe_number": 20, "onset_of_direct_absorption_at_1_per_μm_eV": 3.54, "onset_above_band_gap_eV": 0.15, "onset_of_direct_absorption_at_10_per_μm_eV": 3.96, "direct_absorption_at_589_nm_per_μm": 0, "efficiency_of_an_ideal_solar_cell_0.5_μm_thick_by_direct_absorption_percent": 1.1}, "structure": {"cell": {"a": 5.858, "c": 9.842}, "sites": [["Y", "2b", "1/3", "2/3", 0], ["Sc", "2b", "1/3", "2/3", 0.3353], ["Si", "2a", 0, 0, 0.3983], ["Si", "6c", 0.1692, 0.8308, 0.6388], ["C", "2a", 0, 0, 0.2106], ["N", "6c", 0.1587, 0.8413, 0.4619], ["N", "6c", 0.4979, 0.5021, 0.6849]], "relaxed_in": "r²SCAN", "starting_structure": "a calculated one from the Open Quantum Materials Database"}, "ground_state": {"method": "r²SCAN", "program": "dft", "energy_above_hull_meV_per_atom": 36, "magnetic_order": "none"}, "notes_on_the_results": {"notes": ["Every transition is moved up by 0.67 eV, which makes the least direct gap 3.39 eV, as in HSE06. That is also its band gap.", "The transition across r²SCAN's least direct gap, at Γ, is forbidden or nearly so: its Kane energy 2|p|²/m is under 0.01 eV. The first transition at that point whose mean Kane energy is 1 eV or more lies 0.17 eV higher.", "Some polarisation reaches 1 per μm at 3.53 eV, and at 3.88 eV all of them do, a spread of 0.35 eV. By axis, it is first reached at 3.53 eV across c and 3.88 eV along c.", "Up to 10 eV, the mean ε₂, smoothed, has peaks of 5.0 at 5.9 eV, 6.5 at 8.5 eV and 6.6 at 9.4 eV."]}, "run_times": {"this_property": ["HSE06 single point with band energies (26 atoms, 48 k-points, bands at 4 k-points): 45 s on 16 vCPUs (AMD EPYC).", "r²SCAN single point with independent-particle optics, 2 runs (26 atoms, 75 k-points): 18 s (1 k-point for the optics, 59 empty bands) and 12 min (88 empty bands) on 4 vCPUs (AMD EPYC).", "Together these used 62 vCPU-minutes."]}}